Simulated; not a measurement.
{"formula": "Ca4Mg4Fe3H22", "space_group": "P-43m", "property": "electric field gradients and quadrupole couplings", "method": {"name": "r²SCAN", "program": "dft", "known_error": "In our tests on 74 crystals, 83 quadrupole couplings of various elements lay typically 10% from the measured ones, and within 25% four times in five, though small ones can be far off."}, "notes": ["The gradients are for atoms at rest. Vzz is the tensor's principal value of largest size. A coupling is the size of eQVzz/h, for the isotope's tabulated quadrupole moment Q (Stone, IAEA, INDC(NDS)-0833, 2021). A site's number counts its element's sites in the structure's order.", "Our tests had no ²H.", "The remaining notes are on the crystal's structure and ground state.", "The gap in r²SCAN is typically 20 to 30% too narrow, by our tests."], "structure": {"cell": {"a": 6.635}, "sites": [["Ca", "4e", 0.2075, 0.2075, 0.2075], ["Mg", "4e", 0.711, 0.711, 0.711], ["Fe", "3c", 0, 0.5, 0.5], ["H", "4e", 0.8712, 0.8712, 0.8712], ["H", "6g", 0.2363, 0.5, 0.5], ["H", "12h", 0.263, 0.5, 0]], "relaxed_in": "r²SCAN", "starting_structure": "a calculated one from the Materials Project"}, "values": {"sites": {"Ca": {"Vzz_1e21_V_per_m2": 0.46, "asymmetry": 0.0, "isotope": "43Ca", "quadrupole_coupling_size_MHz": 0.457, "highest_NQR_line_MHz": 0.098}, "Mg": {"Vzz_1e21_V_per_m2": -0.93, "asymmetry": 0.0, "Vzz_axis": "along ⟨111⟩ (towards a neighbouring H)", "isotope": "25Mg", "quadrupole_coupling_size_MHz": 4.49, "highest_NQR_line_MHz": 1.35}, "Fe": {"Vzz_1e21_V_per_m2": 1.9, "asymmetry": 0.0}, "H1": {"Vzz_1e21_V_per_m2": 0.25, "asymmetry": 0.0, "isotope": "2H", "quadrupole_coupling_size_MHz": 0.018, "highest_NQR_line_MHz": 0.013}, "H2": {"Vzz_1e21_V_per_m2": 0.88, "asymmetry": 0.76, "isotope": "2H", "quadrupole_coupling_size_MHz": 0.061, "highest_NQR_line_MHz": 0.057}, "H3": {"Vzz_1e21_V_per_m2": 0.92, "asymmetry": 0.21, "isotope": "2H", "quadrupole_coupling_size_MHz": 0.063, "highest_NQR_line_MHz": 0.051}}}, "ground_state": {"method": "r²SCAN", "program": "dft", "energy_above_hull_meV_per_atom": 0, "magnetic_order": "none"}, "notes_on_the_results": {"notes": ["Among the atoms of Mg, Vzz lies along 4 different directions."]}, "run_times": {"this_property": ["r²SCAN single point with electric field gradients (33 atoms, 128 k-points): 18 s on 4 vCPUs (AMD EPYC)."]}}